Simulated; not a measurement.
{"formula": "Bi2FeTiO6", "space_group": "Pm", "property": "electric field gradients and quadrupole couplings", "method": {"name": "r²SCAN+U (U = 2.5 eV on Fe and 1.4 eV on Ti)", "program": "dft", "known_error": "In our tests on 74 crystals, none a known magnet or with a U, 83 quadrupole couplings lay typically 10% from the measured ones, but small ones can be far off, and in four salts with nearly degenerate d orbitals Fe's Mössbauer splittings were mostly 1.6 to 3 times too large."}, "notes": ["The gradients are for atoms at rest. Vzz is the tensor's principal value of largest size. A coupling is the size of eQVzz/h, for the isotope's tabulated quadrupole moment Q (Stone, IAEA, INDC(NDS)-0833, 2021, and for Bi arXiv:2503.19488). A site's number counts its element's sites in the structure's order. The gradients are calculated with harder PAW data than usual, which can change the gradients at elements other than Bi by about a tenth.", "Spin–orbit coupling is left out, which can move the gradients at and beside Bi. In our tests it moved some heavy elements' by next to nothing, and Bi's in Bi₂Se₃ by over half.", "The gradients are those of the magnetic state, whose order, uneven filling of the orbitals or slight distortion can give a site a gradient or an asymmetry that the structure's symmetry forbids. Where it makes a site's atoms differ, the largest is given. An NQR line leaves out the hyperfine field of that order, which would split it.", "The remaining notes are on the crystal's structure and ground state.", "In our tests on oxides, the gap in r²SCAN with a U missed measured ones by 0.5 eV on average, and was about as often too wide as too narrow.", "With spin–orbit coupling a gap in r²SCAN+U is usually too narrow, so it needn't be nearer the real one than the gap without.", "r²SCAN+U can choose the wrong magnetic order, or give one to a crystal that really has none."], "caution": "The crystal's structure or ground state is in some doubt; see the notes after the results.", "structure": {"cell": {"a": 4.851, "b": 5.385, "c": 5.381, "beta": 91.06}, "sites": [["Bi", "1a", 0, 0, 0], ["Bi", "1b", 0.0307, 0.5, 0.5406], ["Fe", "1a", 0.4573, 0, 0.5546], ["Ti", "1b", 0.4256, 0.5, 0.0709], ["O", "1a", 0.8438, 0, 0.62], ["O", "1b", 0.7889, 0.5, 0.0712], ["O", "2c", 0.2868, 0.2596, 0.821], ["O", "2c", 0.2952, 0.2621, 0.3093]], "relaxed_in": "r²SCAN+U (U = 2.5 eV on Fe and 1.4 eV on Ti)", "starting_structure": "a calculated one from the Alexandria database"}, "values": {"sites": {"Bi1": {"Vzz_1e21_V_per_m2": -53.0, "asymmetry": 0.45, "Vzz_axis": "at 41° to its shortest bond (to O)", "isotope": "209Bi", "quadrupole_coupling_size_MHz": 540, "highest_NQR_line_MHz": 88.6}, "Bi2": {"Vzz_1e21_V_per_m2": -37.6, "asymmetry": 0.43, "Vzz_axis": "at 41° to its shortest bond (to O)", "isotope": "209Bi", "quadrupole_coupling_size_MHz": 384, "highest_NQR_line_MHz": 63.0}, "Fe": {"Vzz_1e21_V_per_m2": 15.3, "asymmetry": 0.04}, "Ti": {"Vzz_1e21_V_per_m2": -0.72, "asymmetry": 0.59, "isotope": "49Ti", "quadrupole_coupling_size_MHz": 4.32, "highest_NQR_line_MHz": 0.892}, "O1": {"Vzz_1e21_V_per_m2": 3.92, "asymmetry": 0.34, "isotope": "17O", "quadrupole_coupling_size_MHz": 2.43, "highest_NQR_line_MHz": 0.712}, "O2": {"Vzz_1e21_V_per_m2": -1.27, "asymmetry": 0.24, "isotope": "17O", "quadrupole_coupling_size_MHz": 0.784, "highest_NQR_line_MHz": 0.233}, "O3": {"Vzz_1e21_V_per_m2": 2.76, "asymmetry": 0.54, "isotope": "17O", "quadrupole_coupling_size_MHz": 1.71, "highest_NQR_line_MHz": 0.487}, "O4": {"Vzz_1e21_V_per_m2": 3.11, "asymmetry": 0.75, "isotope": "17O", "quadrupole_coupling_size_MHz": 1.93, "highest_NQR_line_MHz": 0.531}}}, "ground_state": {"method": "r²SCAN+U", "program": "dft", "energy_above_hull_meV_per_atom": 46, "magnetic_order": "antiferromagnetic"}, "notes_on_the_results": {"notes": ["By Löwdin's projections, Bi1's p orbital along the axis of Vzz holds 0.65 electrons, and the two across it 0.52 each on average; Bi2's p orbital along the axis of Vzz holds 0.63 electrons, and the two across it 0.52 each on average. These counts move charge from anions to cations, so they compare only between sites with like neighbours, and to about 0.03 electron. In our tests an imbalance of under 0.2 electron followed the gradient poorly.", "The remaining notes are on the crystal's structure and ground state.", "Another structure of this formula, one from the Materials Project in space group P1, lies 7 meV per atom below the crystal.", "The electrons with a U may settle in several states, and this is the lowest that a search found in this cell."]}, "run_times": {"this_property": ["r²SCAN+U single point with electric field gradients (20 atoms, 144 k-points, spin-polarised, 800 eV cutoff): 2.4 min on 16 vCPUs (AMD EPYC).", "r²SCAN+U single point (20 atoms, 144 k-points, spin-polarised): 35 s on 16 vCPUs (AMD EPYC).", "Together these used 47 vCPU-minutes."]}}